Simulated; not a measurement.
{"formula": "Sc2CuGa3", "space_group": "Fmmm", "property": "orbital make-up of the electronic states", "method": {"name": "r²SCAN, with Löwdin's projections of the states", "program": "our DFT code", "known_error": "In our tests on 61 crystals, our DFT code and VASP agreed within 0.05 eV on a centre and 1 point on a share nine times in ten, but another choice of orbitals often changes a share by 10 to 60% of itself, and typically moves a centre by 0.1 eV, or by 0.3 for an early metal's d and 0.7 for a metal's p."}, "notes": ["Our DFT code projects the states on free atoms' orbitals, made orthogonal by Löwdin's method, and our own script averages over energy, so counts and shares are approximate.", "A shell's centre is the mean energy of the middle 80% of its filled states, over all its element's atoms, and its marks are the means around their 10% and 90% points. Its count includes its share of the bonds, so a formally empty shell has one too.", "Energies are from the Fermi level, and states are counted down to −12 eV, or −17 for Sc 3d, Ga 4s and Ga 4p. A shell may have gaps between its marks, so its centre is a mean and needn't be a level. Weight in a distant band can pull a mark far out, and the centre too.", "Densities of states are of both spins, and are converged to about 5%, except beside narrow peaks and in dips. Those at the Fermi level are averaged over about 0.1 eV, so beside a steep edge they take in its tail.", "The rest of the states lies in shells that aren't named, such as most elements' outer s, or in no orbital, as between the atoms. Most metals' empty p shells aren't projected on, so their neighbours' counts and shares take in part of that weight.", "The d shell of Sc is wide enough to take in part of the neighbours' states, so its weight in the filled states and at the Fermi level can be too high."], "caution": "The crystal's structure or ground state is in some doubt; see the notes after the results.", "values": {"filled_shells": {"Sc 3d": {"electrons_per_atom": 1.9, "centre_eV": -1.92, "lower_mark_eV": -5.9, "upper_mark_eV": -0.2}, "Cu 3d": {"electrons_per_atom": 9.7, "centre_eV": -3.41, "lower_mark_eV": -4.0, "upper_mark_eV": -2.6}, "Ga 4s": {"electrons_per_atom": 1.1, "centre_eV": -7.04, "lower_mark_eV": -9.5, "upper_mark_eV": -2.9}, "Ga 4p": {"electrons_per_atom": 2.5, "centre_eV": -3.08, "lower_mark_eV": -7.3, "upper_mark_eV": -0.8}}, "states_at_the_fermi_level_per_eV_per_atom": 0.6, "mean_states_per_eV_per_atom_in_ranges_from_the_fermi_level": {"−1.5 to 0 eV": 0.47, "−0.3 to 0 eV": 0.54, "0 to 0.3 eV": 0.53, "0 to 1.5 eV": 0.42}, "shares_at_the_fermi_level_percent": {"Sc 3d": 65, "Ga 4p": 23, "Cu 3d": 5, "Ga 4s": 1, "the rest": 6}, "states_at_the_fermi_level_per_eV_per_atom_of_its_element": {"Sc 3d": 1.17, "Cu 3d": 0.18, "Ga 4s": 0.018, "Ga 4p": 0.28}}, "structure": {"cell": {"a": 6.571, "b": 8.463, "c": 14.695}, "sites": [["Sc", "8f", 0.25, 0.25, 0.25], ["Sc", "8g", 0.2471, 0, 0], ["Cu", "8i", 0, 0, 0.1678], ["Ga", "8i", 0, 0, 0.3308], ["Ga", "16m", 0, 0.2451, 0.085]], "relaxed_in": "r²SCAN", "starting_structure": "a calculated one from the Alexandria database"}, "ground_state": {"method": "r²SCAN", "program": "our DFT code", "energy_above_hull_meV_per_atom": 27, "magnetic_order": "none", "kind_of_order_is_decided_in_this_method": false}, "notes_on_the_results": {"notes": ["Within 1.5 eV of the Fermi level the density of states, per eV and atom and averaged over about 0.1 eV, is highest (0.65) at the lower end of that range. Within 1.5 eV of the Fermi level it is lowest (0.34) at +0.80 eV.", "The remaining notes are on the crystal's structure and ground state.", "The crystal lies 27 meV per atom above another structure of this formula, one built by analogy with a form of Lu₂CuGa₃, in space group P3m1.", "The magnetic order is undecided, since the lowest states are too close to rank with confidence."]}, "run_times": {"this_property": ["Our DFT code, r²SCAN single point with density of states (12 atoms, 7×7×7 k-mesh, 14×14×14 k-mesh for the density of states): 35 s on 16 vCPUs (AMD EPYC)."]}}